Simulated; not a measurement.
{"material": "amorphous Zr₇₀Ta₃₀ oxide", "family": "amorphous high-κ oxides", "design": {"base": "Zr", "second": "Ta", "second_percent": 30, "third": null, "third_percent": 0, "fourth": null, "fourth_percent": 0, "nitrogen": 0}, "nominal_atomic_percent": {"O": 68.25, "Ta": 9.52, "Zr": 22.22}, "method": "The learned potential PET-MAD-S 1.6 cooled 6 melts of about 104 atoms (starting temperature 3800 to 4500 K) at 84 to 98 K/ps, with its pressure corrected to DFT's, to 45% of their starting temperature, and then to 300 K in a few ps. r²SCAN+rVV10 then relaxed each glass's atoms and volume at 0 K. Springs kept the hot anions from pairing. So fast a quench leaves more disorder than a real glass has, and the composition may really crystallise or unmix. VASP then calculated the cells in r²SCAN+rVV10 at one k-point, without spin. A cell counts as relaxed if no force is over 0.15 eV/Å. A learned potential proposes how the ions follow a strain or a field, and directions in which it slides are pinned. That can leave one cell's modulus a fifth too high. The moduli are Voigt's averages, an upper bound. Neighbours are counted within 1.32 times the cation's usual distance to its three nearest anions, and their means are over the cations. The mean bond length averages each kind of bond's median. The formation energy is from the elements' crystals and molecules, whose runs had their own cutoff and k-meshes, with no correction. The electrons' responses are plain r²SCAN's. The spectrum is of independent electrons on a finer mesh, with the empty bands raised by HSE06's shift. Tauc's line is fitted where α is 30,000 to 200,000 per cm, and no gap is given where it ends well below the cells' lowest transitions. The index is at 633 nm, from ε∞ in a finite field, with that spectrum's dispersion.", "check_against_measurements": {"summary": "Against measurements on dense films and bulk glasses of oxides and oxynitrides, this method's mean error, and its root-mean-square error in a change, were: density 1% low and 5% (45 cases); Young's modulus 18% low and 21% (29 cases); index 1% high and 3% (34 cases); dielectric constant κ 3% low and 37% (76 cases); Tauc gap 13% low and 23% (31 cases, and 1 with no value). Over amorphous materials of all sorts, they were 1% high and 2% for 50 bond lengths, and 1% high and 13% for 53 coordination numbers. No formation energy or thermal conductivity was compared.", "properties": {"density": {"bar": "met", "least_change_taken_as_resolved": "12%"}, "Young's modulus": {"bar": "missed, with an error in a change of 21% (23% among films), against a bar of 11% and 64% for predicting no change", "least_change_taken_as_resolved": "26%"}, "refractive index": {"bar": "missed, with an error in a change of 4.1% among films, against a bar of 3.5% and 19% for predicting no change", "least_change_taken_as_resolved": "7%"}, "dielectric constant κ": {"bar": "missed, with an error in a change of 37% (45% among films), against a bar of 15% and 90% for predicting no change", "least_change_taken_as_resolved": "57%"}, "Tauc gap": {"bar": "missed, with an error in a change of 23%, against a bar of 9% and 39% for predicting no change", "least_change_taken_as_resolved": "26%"}, "mean bond length": {"bar": "missed, with an error in a change of 2.7% among films, against a bar of 2% and 22% for predicting no change", "least_change_taken_as_resolved": "4%"}, "mean coordination number": {"bar": "missed, with an error in a change of 13% (15% among films), against a bar of 10% and 69% for predicting no change", "least_change_taken_as_resolved": "17%"}}}, "known_limit": "In the comparison with measurements, five of nine films with much La or Zr had a calculated κ of 1.6 to 1.8 times the measured one, though two of LaLuO₃ had a third too little. So a rise in κ that comes from adding either may not be real.", "density_g_per_cm3": {"mean": 6.249, "standard_error": 0.062, "cells": 6}, "youngs_modulus_gpa": {"mean": 105.779, "standard_error": 5.247, "cells": 6}, "refractive_index": {"mean": 2.171, "standard_error": 0.008, "cells": 4}, "static_dielectric_constant": {"mean": 22.094, "standard_error": 0.88, "cells": 4}, "tauc_gap_ev": {"mean": 4.844, "standard_error": 0.044, "cells": 4}, "mean_coordination": {"mean": 6.315, "standard_error": 0.061, "cells": 6}, "mean_bond_length_angstrom": {"mean": 2.086, "standard_error": 0.006, "cells": 6}, "formation_energy_ev_per_atom": {"mean": -3.439, "standard_error": 0.003, "cells": 6}, "reuss_lower_bound_on_youngs_modulus_gpa": 87.361, "neighbours": {"O": {"Ta": {"number": 0.844, "median_distance_angstrom": 1.986}, "Zr": {"number": 2.09, "median_distance_angstrom": 2.126}}, "Ta": {"O": {"number": 5.967, "median_distance_angstrom": 1.986}}, "Zr": {"O": {"number": 6.467, "median_distance_angstrom": 2.126}}}, "spectrum": {"note": "Near and below the gap it includes the defect states that so fast a quench leaves.", "photon_energy_ev": [3.8, 4.3, 4.8, 5.3, 5.8, 6.3, 6.8, 7.3, 7.8], "epsilon_2": [0.0, 0.0, 0.041, 0.449, 1.73, 3.631, 5.145, 5.786, 5.749]}, "notes_on_the_results": {"remarks": ["HSE06's highest filled and lowest empty levels at Γ, which may be a defect's, lie 4.86, 4.53, 4.81, 4.58 eV apart in the cells. It puts the six levels on each side of the gap 1.09 eV further apart, on average, than r²SCAN does.", "Tauc's line is fitted to the cells' mean r²SCAN spectrum of independent electrons, raised by that much, where α is 30,000 to 200,000 cm⁻¹. α first reaches 10,000 cm⁻¹ at 5.00 eV and 100,000 cm⁻¹ at 5.60 eV.", "The cells' own indices are 2.152, 2.172, 2.168, 2.190, and those cells' mean density is 6.328 g/cm³."]}, "run_times": ["melt and quench on the learned potential PET-MAD-S 1.6 (with VASP's single points, to correct its pressure), 6 runs (101 to 104 atoms): 3,396 to 10,799 s each on 4 vCPUs (AMD EPYC, Intel Xeon).", "r²SCAN+rVV10 relaxation in VASP, 6 runs (101 to 104 atoms): 484 to 2,593 s each on 16 vCPUs (AMD EPYC, Intel Xeon).", "r²SCAN response to a field in VASP, 4 runs (101 to 104 atoms): 1,341 to 2,203 s each on 16 vCPUs (AMD EPYC, Intel Xeon).", "r²SCAN+rVV10 force constants in VASP, 4 runs (101 to 104 atoms): 426 to 809 s each on 16 vCPUs (AMD EPYC, Intel Xeon).", "r²SCAN+rVV10 elastic constants in VASP, 6 runs (101 to 104 atoms): 872 to 1,353 s each on 16 vCPUs (AMD EPYC, Intel Xeon).", "HSE06 levels in VASP, 4 runs (101 to 104 atoms): 247 to 321 s each on 16 vCPUs (AMD EPYC, Intel Xeon).", "r²SCAN optical spectrum in VASP, 4 runs (101 to 104 atoms): 562 to 1,020 s each on 16 vCPUs (AMD EPYC, Intel Xeon)."]}